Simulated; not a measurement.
{"formula": "Ca2Ir2B", "space_group": "Immm", "property": "Mössbauer parameters", "of": {"nucleus": "193Ir"}, "method": {"name": "r²SCAN", "program": "dft", "known_error": "These runs use's own PAW data, which differ from the ground state's."}, "notes": ["Spin–orbit coupling is left out, which can move the gradients at and beside Ir. In our tests it moved some heavy elements' by next to nothing, and Bi's in Bi₂Se₃ by over half.", "Where the asymmetry is near 1, the signs and Vzz's axis say little."], "values": {"sites": {"Ir": {"isomer_shift_mm_per_s": 0.65, "quadrupole_splitting_mm_per_s": 5.42, "Vzz_1e21_V_per_m2": 30.7, "asymmetry": 0.96, "Vzz_axis": "along c"}}}, "structure": {"cell": {"a": 3.24, "b": 6.015, "c": 9.177}, "sites": [["Ca", "4i", 0, 0, 0.296], ["Ir", "4g", 0, 0.2273, 0], ["B", "2b", 0, 0.5, 0.5]], "relaxed_in": "r²SCAN", "starting_structure": "a calculated one from the Alexandria database"}, "ground_state": {"method": "r²SCAN", "program": "dft", "energy_above_hull_meV_per_atom": 90, "magnetic_order": "none"}, "notes_on_the_results": {"notes": ["The parameters are for atoms at rest. Velocities are for the γ ray of 73 keV. The splitting has the sign of eQVzz, for the ground level's tabulated quadrupole moment Q of +751 mb (Stone, IAEA, INDC(NDS)-0833, 2021).", "By Löwdin's projections in the DFT code, Ir's d orbitals hold 8.08 electrons, and dxy + dx²−y² − (dxz + dyz)/2 − dz² is −0.33, with z along the axis of Vzz. These counts move charge from anions to cations, so they compare only between sites with like neighbours, and to about 0.03 electron. A positive imbalance makes Vzz more positive, but uneven p orbitals, which aren't counted, often outweigh it.", "The isomer shift is against Ir metal, from the density at the nucleus by a straight line that is fitted to the measured shifts of 7 sites. So few sites make the known error itself unsure, and five of them are complex ions, which we calculated in salts of our own choice."]}, "run_times": {"this_property": ["r²SCAN single point with electric field gradients (5 atoms, 4,320 k-points): 48 s on 4 vCPUs (Intel Xeon).", "r²SCAN single point with electric field gradients on a coarser k-mesh as a check (5 atoms, 2,304 k-points): 34 s on 4 vCPUs (Intel Xeon).", "r²SCAN single point (5 atoms, 1,152 k-points): 25 s on 4 vCPUs (Intel Xeon).", "Together these used 7.1 vCPU-minutes."]}}